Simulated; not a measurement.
{"formula": "Cu2AlBS4", "space_group": "I-4", "property": "dielectric response", "method": {"name": "r²SCAN perturbation theory, at 0 K", "program": "dft"}, "notes": ["Our six compounds of Cu had electronic permittivities 15 to 38% too high.", "The indices and the reflectance, at normal incidence, hold well below the gap and above the vibrations, and the polarisability is by Clausius and Mossotti's relation. A single permittivity is a mean over directions, and the single index and the reflectance follow from the mean electronic permittivity. The principal indices are listed lowest first, and the birefringence is their spread.", "Tensors have x along a and y in the plane of a and b, and a Born tensor is that of the atom at its site's listed position, with a row for each direction of the field. An element's sites are numbered in the structure's order.", "The listed frequencies are harmonic, at Γ and transverse, with each degenerate set given once. Stability away from Γ wasn't calculated.", "The static permittivity is for a cell that keeps its shape, so it leaves out any part from a piezoelectric strain.", "The remaining notes are on the crystal's structure and ground state.", "r²SCAN puts Cu's and Ag's filled d levels too high, so such a compound's gap is typically 0.6 to 1.1 eV too narrow, and can close."], "caution": "Some of these results are doubtful; see the notes after them.", "structure": {"cell": {"a": 5.122, "c": 9.85}, "sites": [["Cu", "2a", 0, 0, 0], ["Cu", "2c", 0, 0.5, 0.25], ["Al", "2b", 0, 0, 0.5], ["B", "2d", 0, 0.5, 0.75], ["S", "8g", 0.2192, 0.2794, 0.6362]], "relaxed_in": "r²SCAN", "starting_structure": "a calculated one, made by putting other elements into a structure from the Materials Project or the Crystallography Open Database and relaxing it with the learned potential PET-OMat"}, "values": {"static_permittivity": 8.54, "electronic_permittivity": 6.79, "ionic_permittivity": 1.75, "refractive_index": 2.61, "principal_refractive_indices": [2.583, 2.618, 2.618], "birefringence": 0.035, "reflectance_below_the_gap": 0.198, "electronic_polarisability_Å3_per_formula_unit": 20.3, "static_permittivity_tensor": [[8.54, 0, 0], [0, 8.54, 0], [0, 0, 8.53]], "electronic_permittivity_tensor": [[6.85, 0, 0], [0, 6.85, 0], [0, 0, 6.67]], "born_charges_e": [{"site": "Cu1", "mean": 0.52, "tensor": [[0.48, -0.16, 0], [0.16, 0.48, 0], [0, 0, 0.61]]}, {"site": "Cu2", "mean": 0.6, "tensor": [[0.73, 0.11, 0], [-0.11, 0.73, 0], [0, 0, 0.34]]}, {"site": "Al", "mean": 2.77, "tensor": [[2.68, -0.09, 0], [0.09, 2.68, 0], [0, 0, 2.96]]}, {"site": "B", "mean": 1.98, "tensor": [[1.98, -0.07, 0], [0.07, 1.98, 0], [0, 0, 1.98]]}, {"site": "S", "mean": -1.47, "tensor": [[-1.33, 0.17, 0.12], [0.06, -1.61, -0.67], [0.02, -0.68, -1.47]]}], "infrared_active_frequencies_cm-1": [91, 111, 146, 166, 249, 302, 313, 333, 449, 467, 602, 604], "permittivity_that_each_adds": [0.0, 0.0, 0.01, 0.04, 0.3, 0.2, 0.03, 0.01, 0.35, 0.26, 0.4, 0.15], "other_optical_frequencies_cm-1": [323, 341, 411], "highest_polar_longitudinal_frequency_cm-1": 631}, "ground_state": {"method": "r²SCAN", "program": "dft", "energy_above_hull_meV_per_atom": 12, "magnetic_order": "none"}, "notes_on_the_results": {"notes": ["The k-mesh may be coarse for the vibrations. It wasn't refined further, since a small error in their forces would change the static permittivity by under 4%.", "Of the 1.75 that the ions add to the mean permittivity, 0.40 comes from the vibration at 602 cm⁻¹ (kinetic energy 86% B and 13% S), 0.35 from that at 449 cm⁻¹ (52% S and 48% Al) and 0.30 from that at 249 cm⁻¹ (67% S, 15% Al and 14% Cu). The polar vibrations' mean frequency, weighted by what each adds and taken over inverse squares, is 379 cm⁻¹. That leaves out those under 249 cm⁻¹, which together add only 0.05.", "The lowest optical vibration's kinetic energy is 81% Cu and 16% S, and the highest one's 87% B and 11% S."], "on_the_method": {"known_error": "In our tests against measurements, in r²SCAN, electronic permittivities over 5, in transition metals' compounds, were typically 16% too high (12 crystals), and static ones under 20 in those compounds were 13% off (10, mostly measured at room temperature)."}}, "run_times": {"this_property": ["r²SCAN DFPT Γ-point phonons, permittivity and Born charges with their ground state (8 atoms, 128 k-points, 128-point k-mesh for the density and further k-points of its own for the field's response): 17 s on 16 vCPUs (AMD EPYC)."]}}